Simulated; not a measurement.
{"material": "amorphous SiO₂/largely crystalline HfO₂ with an oxide layer of 75% Ga and 25% Be", "family": "dipole layers between amorphous silica and largely crystalline hafnia", "design": {"dopant": "Be", "codopant": "Ga", "share": 75}, "added_cations_1e14_per_cm2": {"Be": 1.81, "Ga": 5.44}, "method": "Learned potentials made this structure. NEP89 quenched the two films, and PET-MAD relaxed them, and then, with every mass set to 25 u, melted the middle of the stack at 5000 K, held it at 3200 K for 4.5 ps, cooled it to 1400 K in 9 ps and then to 100 K, and relaxed it. r²SCAN at 500 eV (PAW, Γ point, dipole correction) then relaxed it for up to 12 steps, towards 0.12 eV/Å. Atoms tagged 0 stayed where the potentials put them, and those tagged 2 moved as one body. The undoped stacks' and crystalline oxides' values were calculated beforehand in the DFT code, with the same PAW files. A threshold shift is the vacuum step of a blank, which is the same stack with a layer of HfO₂, less this stack's.", "check_against_measurements": "This method missed its check: for six elements, differences between mean shifts were 0.32 V off, where 0.25 was allowed and predicting no change gives 0.44. That supports a large change's direction, and not its size. The other quantities are unchecked. No measured shift was compared for Be. No measured shift was compared for Ga.", "limits": "There is no silicon channel, gate metal or fixed charge, and the layer was put at the interface by hand. The potentials have no explicit long-range electrostatics. PET-MAD's energies favour large dipoles more than r²SCAN's do, so it probably exaggerates differences between layers. The slab's free faces can set its gap. The melt's height is fixed by an assumed volume for each oxide, which the added thickness mostly repeats.", "note": "This is one small glass. Its step scatters from glass to glass by 0.6 to 1.2 V, depending on the layer, so only the mean of many is a prediction. A state's shares are as the DFT code divides it among the atoms, and another division would give other shares.", "zero_of_the_shifts": "The blank only adds HfO₂ to HfO₂, which should shift nothing, yet its vacuum step lies 0.26 ± 0.05 V from that of the stack with no layer, for an unknown cause. So the zero of these shifts is unsure by about that much, and those from the blank were mostly more negative than the measured ones.", "threshold_shift_of_all_cells_V": {"mean": 0.163, "standard_error": 0.08, "cells": 128, "mean_from_the_stack_with_no_layer": 0.428}, "r2SCAN": {"vacuum_step_hafnia_less_silica_eV": -2.135, "slab_gap_eV": 4.08, "highest_filled_state_shares": {"O": 0.95, "Si": 0.03, "Hf": 0.0, "Ga": 0.0, "Be": 0.02}, "lowest_empty_state_shares": {"O": 0.53, "Si": 0.03, "Hf": 0.25, "Ga": 0.19, "Be": 0.0}, "threshold_shift_V": 0.455, "largest_force_left_eV_per_angstrom": 0.083, "dopants": {"Be": {"effective_coordination_number": 3.37, "oxygen_bond_angstrom": 1.609, "share_of_its_oxygens_on_Si": 0.57, "share_of_its_oxygens_on_Hf": 0.43}, "Ga": {"effective_coordination_number": 4.1, "oxygen_bond_angstrom": 1.868, "share_of_its_oxygens_on_Si": 0.53, "share_of_its_oxygens_on_Hf": 0.41}}, "Si_O_Si_bridges": 40, "oxygens_on_one_Si": 16, "O_O_bonds": 0}, "structure_from_the_learned_potentials": {"cell_angstrom": [10.5, 10.5, 29.0], "elements": "O O Si O O Si O Si Si O O O Si O O O O O O O O O O Si O O O O O Si Si O Si Si O O O O Si O O O O Si Si O Si Si Si O O Si Si O Si O O O Si O O O Si O Si O O Si O O O Si O O Hf O O O Hf O Hf O O O O O O Hf O O Hf O O O O O Hf O Hf O Hf O Hf O Hf Hf O Hf Hf Hf O Hf O O Hf O O Hf O Hf O Hf O O O O O O O O Hf Hf O Hf O O O O Hf O Hf O O O Ga Ga O O Be Ga Ga O O O Ga Be O O O O O O Ga", "tags": "1011100100000111101111000110011001011110001000101000001011010010000110101212212112111221121111211222112222122221212121221122122111121112222112121111111111111111111", "positions_angstrom": [[7.164, 9.023, 11.767], [4.267, 9.809, 9.07], [1.38, 4.878, 10.867], [1.768, 5.278, 17.19], [9.712, 3.695, 13.784], [1.011, 0.326, 7.023], [6.202, 9.382, 7.15], [7.129, 10.424, 12.604], [4.406, 6.244, 7.492], [1.91, 1.123, 5.921], [3.037, 5.492, 7.882], [6.726, 3.792, 5.462], [10.164, 8.204, 6.91], [1.115, 6.373, 10.266], [10.382, 4.399, 11.279], [2.824, 1.964, 13.117], [7.898, 3.794, 11.994], [7.624, 4.59, 7.88], [2.08, 8.882, 10.505], [9.815, 4.277, 16.283], [9.735, 1.92, 11.838], [2.851, 0.876, 10.612], [8.337, 10.475, 8.14], [10.288, 6.881, 9.452], [7.386, 8.302, 9.189], [1.921, 3.958, 9.645], [9.086, 10.136, 10.645], [5.408, 3.419, 7.744], [9.9, 5.67, 8.446], [2.672, 0.713, 12.214], [9.46, 3.503, 12.2], [10.489, 1.35, 7.728], [3.357, 1.663, 6.448], [1.847, 8.973, 12.103], [8.288, 2.269, 6.808], [1.028, 7.862, 12.902], [3.233, 9.712, 12.654], [2.315, 4.793, 12.185], [8.261, 8.74, 10.541], [9.252, 4.658, 5.958], [2.946, 2.609, 7.729], [0.332, 9.541, 6.297], [10.156, 6.299, 17.923], [2.288, 4.052, 8.057], [7.985, 3.82, 6.49], [8.599, 2.178, 9.444], [6.618, 2.92, 11.522], [4.647, 9.438, 7.529], [2.76, 10.088, 9.592], [0.233, 6.815, 6.275], [1.908, 10.267, 8.247], [6.268, 4.406, 8.733], [8.918, 1.454, 8.047], [4.84, 5.424, 6.126], [0.789, 7.863, 14.563], [10.433, 8.205, 8.524], [5.78, 8.292, 15.35], [6.194, 3.622, 10.139], [7.622, 9.087, 7.804], [9.246, 7.418, 10.63], [4.16, 0.255, 6.676], [5.475, 5.844, 8.7], [0.263, 5.63, 16.594], [4.175, 7.852, 7.282], [10.364, 5.351, 6.913], [8.543, 8.26, 6.751], [1.026, 4.237, 7.056], [5.822, 9.906, 15.221], [4.171, 7.132, 17.123], [4.233, 2.712, 5.532], [7.034, 1.278, 11.593], [5.255, 3.833, 6.147], [0.292, 4.045, 19.824], [6.74, 0.785, 23.478], [9.478, 2.393, 18.853], [6.743, 4.284, 23.488], [1.488, 0.783, 23.478], [1.61, 9.318, 17.517], [2.784, 9.525, 23.109], [10.497, 1.165, 14.97], [7.399, 6.214, 19.482], [9.51, 2.533, 21.719], [8.814, 1.772, 16.963], [3.977, 9.466, 18.487], [5.471, 3.149, 12.622], [9.181, 7.785, 23.53], [6.788, 6.031, 21.526], [4.361, 0.898, 18.156], [3.325, 2.622, 17.699], [6.784, 9.535, 21.521], [1.124, 6.064, 19.336], [10.48, 0.679, 19.868], [2.742, 7.289, 19.326], [5.602, 7.185, 19.763], [6.789, 2.541, 21.524], [6.068, 1.997, 17.56], [6.533, 2.67, 19.408], [1.536, 6.029, 21.526], [2.786, 2.529, 23.112], [6.74, 7.786, 23.479], [8.888, 9.729, 19.582], [8.252, 7.868, 19.83], [8.036, 9.531, 23.104], [4.256, 9.527, 21.719], [0.122, 0.783, 22.004], [8.037, 2.531, 23.108], [6.936, 5.243, 14.752], [8.037, 6.032, 23.111], [2.785, 6.027, 23.114], [0.122, 7.782, 22.005], [3.93, 7.779, 23.536], [4.272, 5.964, 18.92], [3.934, 4.277, 23.538], [8.14, 3.912, 19.121], [5.371, 7.779, 22.008], [0.401, 7.983, 19.926], [4.259, 6.029, 21.725], [9.145, 10.352, 15.948], [1.488, 7.779, 23.481], [0.125, 4.282, 22.009], [0.725, 2.423, 17.775], [2.097, 9.337, 19.414], [9.181, 0.779, 23.529], [9.508, 9.533, 21.713], [9.246, 9.566, 17.698], [3.929, 0.774, 23.532], [1.539, 2.539, 21.525], [2.685, 0.884, 19.474], [4.8, 4.853, 17.195], [5.329, 1.073, 19.881], [3.294, 8.804, 16.607], [5.376, 4.281, 22.012], [4.16, 4.313, 14.727], [2.018, 2.788, 19.337], [8.009, 1.107, 19.474], [4.261, 2.532, 21.725], [1.535, 9.53, 21.522], [9.184, 4.28, 23.532], [5.37, 0.779, 22.006], [7.105, 0.086, 15.984], [5.81, 6.38, 16.124], [1.492, 4.282, 23.486], [7.07, 6.401, 17.526], [9.509, 6.032, 21.722], [2.767, 3.729, 13.567], [8.428, 4.127, 15.016], [1.884, 3.502, 15.234], [2.803, 4.652, 19.52], [8.869, 1.178, 10.599], [5.834, 3.697, 14.297], [3.229, 4.083, 16.49], [10.17, 8.951, 14.935], [2.279, 8.16, 15.056], [1.073, 10.496, 12.352], [10.102, 0.732, 13.191], [7.209, 1.764, 16.482], [7.157, 2.741, 15.187], [4.487, 10.448, 16.057], [8.452, 0.057, 13.58], [5.89, 10.406, 13.668], [0.289, 6.428, 15.175], [5.569, 4.424, 19.852], [0.409, 2.675, 15.941]]}, "structure_after_r2SCAN": {"cell_angstrom": [10.5, 10.5, 29.0], "elements": "O O Si O O Si O Si Si O O O Si O O O O O O O O O O Si O O O O O Si Si O Si Si O O O O Si O O O O Si Si O Si Si Si O O Si Si O Si O O O Si O O O Si O Si O O Si O O O Si O O Hf O O O Hf O Hf O O O O O O Hf O O Hf O O O O O Hf O Hf O Hf O Hf O Hf Hf O Hf Hf Hf O Hf O O Hf O O Hf O Hf O Hf O O O O O O O O Hf Hf O Hf O O O O Hf O Hf O O O Ga Ga O O Be Ga Ga O O O Ga Be O O O O O O Ga", "tags": "1011100100000111101111000110011001011110001000101000001011010010000110101212212112111221121111211222112222122221212121221122122111121112222112121111111111111111111", "positions_angstrom": [[7.166, 9.016, 11.748], [4.267, 9.809, 9.07], [1.36, 4.88, 10.831], [1.729, 5.411, 17.046], [9.755, 3.695, 13.757], [1.011, 0.326, 7.023], [6.202, 9.382, 7.15], [7.134, 10.452, 12.519], [4.406, 6.244, 7.492], [1.91, 1.123, 5.921], [3.037, 5.492, 7.882], [6.726, 3.792, 5.462], [10.164, 8.204, 6.91], [1.122, 6.379, 10.242], [10.356, 4.414, 11.245], [2.811, 1.931, 13.11], [7.9, 3.747, 12.024], [7.624, 4.59, 7.88], [2.11, 8.856, 10.458], [9.776, 4.354, 16.213], [9.774, 1.914, 11.797], [2.867, 0.868, 10.602], [8.337, 10.475, 8.14], [10.288, 6.881, 9.452], [7.386, 8.302, 9.189], [1.896, 3.941, 9.629], [9.101, 10.127, 10.648], [5.408, 3.419, 7.744], [9.9, 5.67, 8.446], [2.682, 0.683, 12.199], [9.479, 3.485, 12.177], [10.489, 1.35, 7.728], [3.357, 1.663, 6.448], [1.87, 8.936, 12.05], [8.288, 2.269, 6.808], [1.035, 7.817, 12.812], [3.245, 9.678, 12.631], [2.311, 4.8, 12.127], [8.269, 8.732, 10.534], [9.252, 4.658, 5.958], [2.946, 2.609, 7.729], [0.332, 9.541, 6.297], [10.109, 6.394, 17.833], [2.288, 4.052, 8.057], [7.985, 3.82, 6.49], [8.599, 2.178, 9.444], [6.622, 2.901, 11.493], [4.647, 9.438, 7.529], [2.766, 10.088, 9.579], [0.233, 6.815, 6.275], [1.908, 10.267, 8.247], [6.268, 4.406, 8.733], [8.918, 1.454, 8.047], [4.84, 5.424, 6.126], [0.759, 7.888, 14.459], [10.433, 8.205, 8.524], [5.683, 8.438, 15.209], [6.215, 3.636, 10.132], [7.622, 9.087, 7.804], [9.245, 7.407, 10.629], [4.16, 0.255, 6.676], [5.475, 5.844, 8.7], [0.196, 5.719, 16.496], [4.175, 7.852, 7.282], [10.364, 5.351, 6.913], [8.543, 8.26, 6.751], [1.026, 4.237, 7.056], [5.801, 10.049, 15.082], [4.191, 7.247, 16.966], [4.233, 2.712, 5.532], [7.055, 1.276, 11.494], [5.255, 3.833, 6.147], [0.367, 4.184, 19.632], [6.84, 0.939, 23.271], [9.542, 2.52, 18.667], [6.843, 4.439, 23.281], [1.589, 0.937, 23.272], [1.674, 9.476, 17.313], [2.884, 9.68, 22.902], [10.564, 1.192, 14.852], [7.49, 6.346, 19.27], [9.61, 2.687, 21.512], [8.854, 1.857, 16.775], [4.037, 9.592, 18.273], [5.447, 3.101, 12.564], [9.282, 7.939, 23.324], [6.888, 6.186, 21.319], [4.41, 1.034, 17.969], [3.382, 2.766, 17.517], [6.885, 9.689, 21.314], [1.184, 6.207, 19.149], [10.554, 0.816, 19.665], [2.796, 7.435, 19.138], [5.689, 7.342, 19.572], [6.889, 2.696, 21.317], [6.114, 2.132, 17.374], [6.596, 2.816, 19.199], [1.637, 6.183, 21.319], [2.887, 2.683, 22.905], [6.841, 7.94, 23.272], [8.949, 9.848, 19.414], [8.327, 7.989, 19.675], [8.136, 9.686, 22.898], [4.357, 9.682, 21.512], [0.223, 0.937, 21.798], [8.137, 2.685, 22.902], [6.929, 5.314, 14.611], [8.137, 6.186, 22.904], [2.886, 6.181, 22.907], [0.222, 7.936, 21.798], [4.03, 7.933, 23.329], [4.342, 6.125, 18.752], [4.035, 4.432, 23.331], [8.213, 4.039, 18.924], [5.471, 7.934, 21.801], [0.464, 8.159, 19.72], [4.359, 6.184, 21.518], [9.155, 10.431, 15.805], [1.588, 7.933, 23.274], [0.226, 4.436, 21.802], [0.776, 2.537, 17.589], [2.162, 9.492, 19.204], [9.281, 0.934, 23.323], [9.608, 9.687, 21.506], [9.259, 9.633, 17.531], [4.029, 0.928, 23.325], [1.639, 2.693, 21.318], [2.757, 1.025, 19.285], [4.825, 4.985, 17.01], [5.391, 1.23, 19.686], [3.348, 8.924, 16.404], [5.476, 4.436, 21.806], [4.158, 4.377, 14.581], [2.088, 2.934, 19.136], [8.071, 1.24, 19.278], [4.362, 2.686, 21.518], [1.635, 9.684, 21.315], [9.285, 4.434, 23.325], [5.471, 0.934, 21.799], [7.098, 0.171, 15.859], [5.815, 6.497, 15.942], [1.592, 4.436, 23.28], [7.081, 6.54, 17.33], [9.609, 6.186, 21.515], [2.776, 3.719, 13.473], [8.417, 4.205, 14.909], [1.87, 3.61, 15.116], [2.871, 4.8, 19.32], [8.889, 1.174, 10.58], [5.835, 3.767, 14.19], [3.228, 4.232, 16.336], [10.187, 9.05, 14.738], [2.249, 8.108, 14.987], [1.093, 10.454, 12.292], [10.125, 0.678, 13.114], [7.245, 1.844, 16.315], [7.175, 2.808, 15.035], [4.469, 10.636, 15.866], [8.434, 0.112, 13.511], [5.863, 10.516, 13.53], [0.15, 6.502, 15.076], [5.656, 4.581, 19.652], [0.384, 2.764, 15.755]]}, "run_times": ["melt and quench of 2 cells with the learned potential PET-MAD, 64 runs (163 atoms): 2,956 to 6,486 s each on 4 vCPUs (AMD EPYC).", "r²SCAN relaxation, 128 runs (163 atoms): 114 to 1,093 s each on 16 vCPUs (AMD EPYC, Intel Xeon).", "HSE06 single point, 4 runs (163 atoms): 380 to 1,127 s each on 16 vCPUs (AMD EPYC, Intel Xeon)."]}